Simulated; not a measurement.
{"formula": "Fe3Al", "space_group": "Pm-3m", "property": "optical response and colour of a metal", "method": {"name": "r²SCAN", "program": "dft", "known_error": "In our tests on 21 metals, its reflectance near 633 nm missed the measured one by 4 percentage points in the median, but by 19 to 28 in copper, TiN and AuAl₂, and in an earlier test by 38 in VN."}, "notes": ["The spectrum is that of independent particles, without local fields or spin–orbit coupling. The free electrons' damping isn't calculated, but taken as 0.1 eV. The transitions between bands are smeared by 0.1 eV, and their lifetimes, which would smooth peaks and dips, are left out.", "A reflectance is a flat surface's at normal incidence, and the colour is that of its mirror reflection in daylight. They and ε are means over polarisations. The film is free-standing and has that mean ε, and the sunlight is AM1.5G. The sphere is far smaller than the wavelength, and a value for a range is a mean over photon energy.", "These are the figures of the magnetic order that is given, and can change much with that order. The plasma energy and colour can be far off if the moments are false.", "The lowest plasmon is taken as the first energy at which ε₁ rises through zero with an ε₂ under 2, or under 5 if that zero is sharp. The strongest peak of energy loss can lie far higher.", "The remaining notes are on the crystal's structure and ground state.", "r²SCAN puts the magnetic metals Cr, Fe and Co too low in energy beside many of their compounds, so one that has been made can seem unstable, most of all where that element is among its competing phases.", "r²SCAN can give a metal moments that are too large, or that the real one lacks, and can choose the wrong order."], "caution": "The crystal's structure or ground state is in some doubt; see the notes after the results.", "structure": {"cell": {"a": 3.643}, "sites": [["Fe", "3c", 0, 0.5, 0.5], ["Al", "1a", 0, 0, 0]], "relaxed_in": "r²SCAN", "starting_structure": "a calculated one from the Open Quantum Materials Database"}, "values": {"unscreened_plasma_energy_of_free_electrons_eV": 3.8, "lowest_plasmon_eV": 7.73, "interband_onset_eV": null, "reflectance_percent": {"450 nm": 55, "550 nm": 62, "633 nm": 70, "650 nm": 70}, "permittivity_at_633_nm": {"ε1": -15, "ε2": 27}, "interband_ε2": {"0.5 eV": 33, "0.75 eV": 51, "1 eV": 52, "1.25 eV": 53, "1.5 eV": 39, "2 eV": 24, "3 eV": 14, "5 eV": 5.6}, "plasmonic_quality_−ε1/ε2_at_633_nm": 0.57, "colour_CIELAB": {"L*": 84, "a*": 3, "b*": 7, "C*": 7}, "sunlight_absorbed_by_an_opaque_piece_percent": 36, "daylight_through_a_10_nm_film_percent": 21, "absorption_of_a_small_sphere_in_water_um2_per_um3": {"400 to 700 nm": 15, "700 to 1350 nm": 3.2}, "mean_interband_ε2_from_800_to_2500_nm": 47}, "ground_state": {"method": "r²SCAN", "program": "dft", "energy_above_hull_meV_per_atom": 12, "magnetic_order": "ferromagnetic"}, "notes_on_the_results": {"notes": ["The mean ε₁ first rises through zero at 0.48 eV, but with an ε₂ of 44 that is too damped to count as a plasmon. The lowest zero that is sharp, or has little loss, is the plasmon at 7.73 eV.", "Up to 8 eV, the mean ε₂ of the transitions between bands has a local peak of 55 at 0.9 eV. It is already over 1 at 0.3 eV, the lowest energy that is looked at, so no onset is given. A clear window, in which it stays under 1 just above the plasmon, is looked for only where the plasmon lies under 5 eV.", "Between 0.5 and 5 eV, a small sphere of it in water absorbs with its most prominent peak at 4.92 eV, where its cross-section for each volume is 82 μm² per μm³ and ε is −1.6 + 5.7i. The sphere's plasmon needs ε₁ near −3.5 and a small ε₂.", "The remaining notes are on the crystal's structure and ground state.", "The crystal lies 12 meV per atom above another structure of this formula, one from our own calculations in space group R-3m."]}, "run_times": {"this_property": ["r²SCAN single point with independent-particle optics (4 atoms, 4,394 k-points, 32 empty bands, spin-polarised): 3.3 min on 4 vCPUs (AMD EPYC)."]}}